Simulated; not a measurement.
{"formula": "AgInTe2", "space_group": "Pna2_1", "property": "Seebeck coefficient against doping and temperature", "of": {"carriers": "holes"}, "method": {"name": "Boltzmann equation at a constant relaxation time, on r²SCAN's bands with spin–orbit coupling and without rVV10", "program": "The DFT code and BoltzTraP2 26.3.1", "known_error": "In our tests on 18 doped crystals with gaps under 1 eV in r²SCAN, it missed 76 measured coefficients by 24 μV/K in the median, and nine in ten by under 100. Our checks add no k-points between the lines that a note describes, so a value can occasionally be off by several times what they show, above all where many bands cross near an edge, as in a supercell."}, "notes": ["Each mass is that of one parabolic band with as many holes and the same conductivity or Seebeck coefficient. Those are of the holes alone, and count the undoped crystal's own among them.", "The values without an axis are for grains of all orientations side by side.", "While one sign of carrier conducts, the coefficient depends on how the relaxation time changes with energy, and not on its length. The second set of values has scattering in proportion to the density of states, which in doped crystals missed measurements by more, nearly always falling short, and sometimes had the wrong sign.", "The highest power factor is sought among the dopings of 10¹⁷ to 10²¹ per cm³ that give the coefficient the carriers' own sign, and leave the Fermi level within 0.5 eV of the gap.", "Doping only moves the Fermi level in the static crystal's bands, which is crude at 10²¹ per cm³. Phonon drag and polarons are left out, and whether the crystal can be so doped or so heated isn't calculated.", "The remaining notes are on the crystal's structure and ground state.", "r²SCAN+rVV10 puts Cu's and Ag's filled d levels too high, so such a compound's gap is typically 0.6 to 1.1 eV too narrow, and can close.", "With spin–orbit coupling a gap in r²SCAN+rVV10 is usually too narrow, so it needn't be nearer the real one than the gap without."], "caution": "Some of these results are doubtful; see the notes after them.", "values": {"net_doping_per_cm3": [1e+18, 1e+19, 1e+20, 1e+21], "seebeck_coefficient_microvolt_per_K": {"300 K": [420, 240, 107, 26], "600 K": [504, 354, 178, 53], "900 K": [-56, 380, 227, 79]}, "seebeck_coefficient_with_scattering_by_density_of_states_microvolt_per_K": {"300 K": [null, null, 62, 3], "600 K": [null, 249, 112, 10], "900 K": [-304, -86, 146, 21]}, "seebeck_coefficient_by_axis_microvolt_per_K": {"a": {"300 K": [390, 212, 96, 29], "600 K": [491, 332, 166, 56], "900 K": [-22, 372, 218, 80]}, "b": {"300 K": [431, 251, 109, 22], "600 K": [508, 359, 180, 46], "900 K": [-59, 381, 226, 71]}, "c": {"300 K": [476, 286, 118, 28], "600 K": [517, 377, 189, 57], "900 K": [-86, 389, 237, 84]}}, "conductivity_over_relaxation_time_1e18_per_ohm_m_s": {"300 K": [0.051, 0.47, 4.0, 30], "600 K": [0.043, 0.41, 3.8, 29], "900 K": [0.15, 0.38, 3.5, 27]}, "conductivity_over_relaxation_time_by_axis_1e18_per_ohm_m_s": {"a": {"300 K": [0.077, 0.67, 4.4, 30], "600 K": [0.052, 0.49, 4.1, 29], "900 K": [0.15, 0.42, 3.8, 28]}, "b": {"300 K": [0.044, 0.42, 3.8, 29], "600 K": [0.04, 0.38, 3.6, 27], "900 K": [0.14, 0.36, 3.4, 25]}, "c": {"300 K": [0.032, 0.33, 3.7, 32], "600 K": [0.037, 0.36, 3.7, 31], "900 K": [0.15, 0.37, 3.5, 29]}}, "undoped_seebeck_coefficient_microvolt_per_K": {"300 K": -635, "600 K": -326, "900 K": -218}, "undoped_seebeck_coefficient_with_scattering_by_density_of_states_microvolt_per_K": {"300 K": -813, "600 K": -401, "900 K": -263}, "undoped_seebeck_coefficient_by_axis_microvolt_per_K": {"a": {"300 K": -523, "600 K": -294, "900 K": -197}, "b": {"300 K": -654, "600 K": -329, "900 K": -221}, "c": {"300 K": -732, "600 K": -355, "900 K": -234}}, "undoped_conductivity_over_relaxation_time_1e18_per_ohm_m_s": {"300 K": 7.6e-05, "600 K": 0.024, "900 K": 0.2}, "undoped_conductivity_over_relaxation_time_by_axis_1e18_per_ohm_m_s": {"a": {"300 K": 7.9e-05, "600 K": 0.024, "900 K": 0.2}, "b": {"300 K": 7.1e-05, "600 K": 0.023, "900 K": 0.19}, "c": {"300 K": 7.9e-05, "600 K": 0.026, "900 K": 0.22}}, "undoped_carriers_of_each_sign_per_cm3": {"300 K": 180000000000000.0, "600 K": 7.1e+16, "900 K": 7.3e+17}, "fermi_level_below_the_valence_band_top_eV": {"300 K": [-0.05, 0.01, 0.11, 0.39], "600 K": [-0.18, -0.06, 0.08, 0.38], "900 K": [-0.32, -0.16, 0.04, 0.36]}, "conductivity_mass_in_electron_masses": {"300 K": [0.55, 0.6, 0.71, 0.93], "600 K": [0.68, 0.69, 0.74, 0.97], "900 K": [0.76, 0.76, 0.79, 1.0]}, "seebeck_mass_in_electron_masses": {"300 K": [0.57, 0.63, 0.84, 0.88], "600 K": [0.77, 0.78, 0.85, 0.9], "900 K": [0.84, 0.84, 0.87, 0.91]}, "highest_power_factor_over_relaxation_time_1e10_W_per_m_K2_s": {"300 K": 4.5, "600 K": 13, "900 K": 22}, "doping_at_that_power_factor_per_cm3": {"300 K": 1e+20, "600 K": 2e+20, "900 K": 3e+20}, "seebeck_coefficient_at_that_power_factor_microvolt_per_K": {"300 K": 109, "600 K": 132, "900 K": 147}, "gap_of_these_bands_eV": 0.48}, "structure": {"cell": {"a": 7.846, "b": 9.11, "c": 7.488}, "sites": [["Ag", "4a", 0.0906, 0.1233, 0], ["In", "4a", 0.0777, 0.626, 0.0045], ["Te", "4a", 0.0786, 0.6299, 0.629], ["Te", "4a", 0.0852, 0.1206, 0.6298]], "relaxed_in": "r²SCAN+rVV10", "starting_structure": "a guess, made by putting other elements into another crystal's structure, and relaxing or resizing it with learned potentials"}, "ground_state": {"method": "r²SCAN+rVV10", "program": "dft", "energy_above_hull_meV_per_atom": 6, "magnetic_order": "none"}, "notes_on_the_results": {"notes": ["The undoped crystal's own electrons and holes change the coefficient by 10 μV/K or more up to 10¹⁸ per cm³ at 600 K and up to 10¹⁹ at 900 K, and the second set's often at heavier doping and lower temperature too. Those values, of which some even have their sign reversed, hang on the gap, and on giving electrons and holes the same relaxation time. r²SCAN usually makes a gap too narrow. HSE06 gives these bands a gap of 0.85 eV.", "The bands have a gap of 0.48 eV, against a gap of 0.68 eV without spin–orbit coupling.", "Within 0.3 eV of their top, the valence bands have maxima at Γ (one valley) and at Γ (one valley, in one spin–orbit branch, 0.07 eV lower). Where the coupling parts the spins, a valley that is named for a point may lie beside it.", "The sums count the calculated bands' states within 1.2 eV of the band edges, with BoltzTraP2's limit on the Fermi function's argument (fd._FD_XMAX) set to 60. For the second set, our script finds the mean squared velocity at each energy in bins of 0.005 meV, on up to eight randomly shifted k-meshes.", "BoltzTraP2 interpolated the bands from 361 k-points that symmetry leaves distinct, and misses further points near the edges by about 1 meV. The crystal's lattice planes lie up to 9.1 Å apart, so each k-point near a band edge was put on a line of 12 across the zone, at right angles to those planes. As a check, the sums were repeated with lines of half as many, and with a Fourier series that is smoother from one line to the next, each time with other random shifts. That changes the given tables of Seebeck coefficients and conductivities by 5% or less, with a coefficient's size taken as at least 86 μV/K and at most 500. Any that it changes by over 5%, or doesn't give, is null, as is an axis's coefficient wherever its conductivity is. So is any mass or power factor that rests on one, or itself changes by over 10%, or whose best doping isn't settled.", "The undoped values hang on the gap, and the coefficient above all on the assumption that electrons and holes have the same relaxation time. At 300 and 600 K they hold only for a perfect crystal, since a real one's defects can outnumber so few carriers.", "The remaining notes are on the crystal's structure and ground state.", "The crystal lies 6 meV per atom above another structure of this formula, a measured one (COD 1509412) in space group I-42d."]}, "run_times": {"this_property": ["r²SCAN single point, 2 runs (16 atoms): 27 s (3×3×3 k-mesh) and 50 s (72 k-points) on 4 vCPUs (AMD EPYC).", "r²SCAN single point with band energies (16 atoms, 54 k-points, bands at 72 k-points): 48 s on 16 vCPUs (AMD EPYC).", "r²SCAN single point with band energies (16 atoms, 54 k-points, bands at 4 k-points): 42 s on 4 vCPUs (AMD EPYC).", "r²SCAN+SOC single point with band energies, 4 runs (16 atoms, 36 k-points): from 57 s (bands at 56 k-points) to 2.2 min (bands at 20 k-points) on 16 vCPUs, summing to 5.9 min.", "r²SCAN+SOC single point with band energies, 2 runs (16 atoms, 36 k-points): 3.6 min (bands at 137 k-points) and 4.0 min (bands at 138 k-points) on 16 vCPUs (Intel Xeon).", "BoltzTraP2, band interpolation and Boltzmann transport, 3 runs (16 atoms, 20 bands): from 16 s to 25 s (both of those: 361 irreducible k-points) on 4 vCPUs (AMD EPYC), summing to 64 s.", "BoltzTraP2, band interpolation and search for valleys (16 atoms, 20 bands, 92 irreducible k-points): 4 s on 4 vCPUs (AMD EPYC).", "Together these used 4.0 vCPU-hours."]}}